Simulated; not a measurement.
{"stack_from_the_bottom_up": "Al-terminated CuAl2(110) | about 7.5 N atoms per nm² | Al2-terminated CuAl2(110)", "subject": "The electrical resistance and the adhesion of a join that holds foreign atoms, such as an etch, a precursor or the air leaves, as at the floor of a via in a chip's wiring.", "series": ["Conductors on both sides of about 7.5 N atoms per nm² (what changes is the conductor)", "N between two crystals of Al-terminated CuAl2(110) (what changes is its amount)", "About 7.5 foreign atoms per nm² between two crystals of Al-terminated CuAl2(110) (what changes is their element)"], "method": {"structure": "Plane-wave PAW r²SCAN in our DFT code, at 0 K, with a smooth cutoff centred on 510 eV and no spin–orbit coupling. The slab has 110 atoms and 61 Å², with vacuum beyond it and a dipole correction. Its crystals share one plane lattice, at which each bulk was relaxed along the normal. Each lead's outer planes keep that bulk's spacing, and the upper ones move as one block. The rest was relaxed with 12 k-points in the plane and 0.2 eV of Gaussian smearing, without spin.", "search": "The learned potentials PET-MAD-XS and PET-MAD proposed forms, in 2,070 relaxations and short anneals. Those varied each crystal's translation and twin, the foreign atoms' places, those of a compound's unlike atoms, and the number of each lead's atoms at its face (by whole formula units), which come from or go to its bulk. The first, independent searches ended 0.00, 0.03, 0.05 and 0.05 J/m² over PET-MAD's lowest, and others went on from their forms, so a lower one may well exist. r²SCAN relaxed 13 forms, and the lowest that kept both leads' crystals whole is given. The faces, their orientation and the repeat were chosen, and the foreign atoms were kept at the join and from forming a gas's molecules, so their loss wasn't tried.", "resistance": "Landauer transmission at zero bias between two semi-infinite perfect crystals, from plane-wave PAW DFT in our DFT code, in r²SCAN, PBEsol and LAK (the meta-GGA of Lebeda, Aschebrock and Kümmel), all on one structure. The junction's potential comes from a slab of 197 atoms, with about 15 Å or more of each crystal, k-points that span 38 Å or more, a Gaussian smearing of 0.1 eV and no search for lower electronic states. Each crystal's potential comes from a bulk run of its own. The plane waves fade out smoothly around 510 eV in r²SCAN, 480 eV in PBEsol and 570 eV in LAK. The conductance per area, G, is averaged over the electrons' energies at 300 K, with the atoms at rest, and is summed over 100 inequivalent k-points in r²SCAN, on a fixed mesh of 14×14. With G₁ and G₂ the perfect crystals' ballistic conductances, the specific resistance is 1/G − (1/G₁ + 1/G₂)/2, a formula that takes the arriving electrons' directions to be randomised. 1 fΩ m² is 10⁻¹⁵ Ω m².", "adhesion": "The work of separation is the least that was found for a cut at the join, with the foreign atoms free to take any place on either face, so a fast crack may need more. The leads' atoms only relax after each such move, though that can rebuild a face. None comes from or goes to the bulk on parting, so the faces keep any vacancies of the join. The potentials relaxed 867 partings, and r²SCAN their best 4. Those came from two independent searches, whose works differed by 0.14 J/m² (7.8%). They tried other places for the foreign atoms only in cuts that ran among them or within about a plane of the nearest, though then from any depth, and only relaxed the other cuts. Each half keeps the stack's plane lattice, and was shaken and relaxed by r²SCAN, with no other search for reconstructions. The energies are single points with 28 k-points and 0.15 eV of smearing, extrapolated to none, each with a search for lower electronic states, which tries other magnetic orders in r²SCAN only. PBEsol and RPBE use r²SCAN's structures, scaled evenly to their own mean volume of the two leads."}, "checks_and_errors": {"resistance": "This method missed its lab check. On sharp joins of 27 pairs of elemental metals, the main method differed from the resistances measured in cold, mostly sputtered multilayers by a factor of 1.8 on average, with 16 too high, and several off by over threefold. A magnet counted by a quarter of the sum of its two spins' resistances. Without the 4 pairs that mix most in those samples the mean factor was 1.6. Where two pairs' measurements differ by over 75%, it ordered them rightly 83% of the time. Through a layer of h-BN it was many orders of magnitude under the one measurement, whose transferred sheet may not have been in clean contact. We found no usable measurement for a conducting liner, a residue or a compound's join. As a second code, SIESTA with TBtrans repeated 88 of our smaller junctions in PBEsol, on the same structures and by the same formula. Of those, 53 had a liner or residue, and 81 were drawn at random. It gave no result on 2 more. It hadn't finished 2 more. Our DFT code's whole resistance differed from SIESTA's by a median 1.9%, and by at most 17%.", "adhesion": "Works of adhesion missed our lab check, on 12 similar pairs, nearly all with Cu. Clean cells at 0 K differed from the measurements, most of which were made hot, by 99% of their size on average (10 too high).", "our_tests_of_these_stacks": "In 12 stacks, longer leads with refined k-points moved the resistance by under 4%, but by 9% through graphene. In eight, denser k-points moved the work by under 1%. The structure is far less sure. Nearly tied forms have differed twofold in resistance. In ten such joins a repeat of 1.6 to 2 times the area, with nearly the same amount, changed the resistance by a median 11% and by up to 33%. It changed the work by a median 11% and by up to 43%, except that the weakest join's doubled. Those changes include any misses of the searches. In 12 drawn at random, a search of twice the effort from another seed ended over 0.01 J/m² lower twice and higher twice, by up to 0.09 J/m² (about 4% of a typical work). ", "limits": "A join with foreign atoms is in the lowest form that was found with the conductors' faces free to rearrange, and not as a process would leave it. Leads of one conductor are aligned or twinned, so their clean join has no ordinary grain boundary and little or no resistance, whereas two conductors' has its own. The repeat is too small for wide islands. Semilocal functionals can make an oxide or a halide conduct too well."}, "layers_in_r²SCAN": {"lower CuAl2": {"crystal": "θ phase", "surface_cells": 3, "principal_strains_in_the_plane_percent": [0.0, 0.0], "strain_along_the_normal_percent": 0.0}, "N": {"atoms": {"N": 5}, "atoms_per_nm2": 8.2, "range_of_their_heights_A": 1.16}, "upper CuAl2": {"crystal": "θ phase", "surface_cells": 3, "principal_strains_in_the_plane_percent": [0.0, 0.0], "strain_along_the_normal_percent": 0.0, "least_angle_between_its_closest_rows_and_those_of_the_crystal_below_deg": 0}, "the_conductor's_atoms_at_the_join_beyond_two_perfect_faces": 3}, "resistance": {"by_method": {"r²SCAN": {"specific_resistance_fOhm_m2": 2.66, "conductance_per_fOhm_m2": 0.2647, "perfect_crystal's_ballistic_conductance_per_fOhm_m2": 0.895, "percent_of_channels_reflected": 70.4, "change_in_the_resistance_on_every_other_k_point_percent": 3.0}, "PBEsol": {"specific_resistance_fOhm_m2": 2.45, "conductance_per_fOhm_m2": 0.2832, "perfect_crystal's_ballistic_conductance_per_fOhm_m2": 0.923, "percent_of_channels_reflected": 69.3, "change_in_the_resistance_on_every_other_k_point_percent": 3.6}, "LAK": {"specific_resistance_fOhm_m2": 2.77, "conductance_per_fOhm_m2": 0.2557, "perfect_crystal's_ballistic_conductance_per_fOhm_m2": 0.88, "percent_of_channels_reflected": 71.0, "change_in_the_resistance_on_every_other_k_point_percent": 1.7}}, "range_across_methods_as_percent_of_their_mean": 12.4, "what_it_adds_to_a_via_of_10_by_10_nm_in_r²SCAN_ohm": 26.6}, "adhesion": {"the weakest cut": {"work_of_separation_J_m2": {"r²SCAN": 1.74, "PBEsol": 1.87, "RPBE": 1.32}, "N_atoms_on_each_half": {"lower": 0, "upper": 5}, "outer_layers_of_each_relaxed_half_ending_at_its_face": {"lower": "6 Al / 3 Al / 6 Cu + 3 Al (over 0.6 Å) / 1 Al", "upper": "6 Cu + 3 Al (over 0.9 Å) / 1 Cu / 7 Al + 5 N (over 1.2 Å)"}, "work_functions_of_the_parted_faces_in_r²SCAN_eV": {"lower half": 4.35, "upper half": 3.81}}}, "other_low_forms": [{"r²SCAN_energy_over_the_given_form_J_m2": 0.012, "the_conductor's_atoms_at_the_join_beyond_two_perfect_faces": 6, "r²SCAN_specific_resistance_fOhm_m2": 3.4, "doubts": ["Some of these results are doubtful; see the notes after them."], "notes_on_the_results": {"doubts": ["In r²SCAN: a crystal's potential in the slab strays from its bulk's by over 0.15 eV somewhere, so the slab may be too short."]}}, {"r²SCAN_energy_over_the_given_form_J_m2": 0.012, "r²SCAN_specific_resistance_fOhm_m2": 3.07}], "with_copper_for_comparison": {"Cu(111) | about 7.5 N atoms per nm² | Cu(111)": {"specific_resistance_fOhm_m2": {"r²SCAN": 1.45, "PBEsol": 1.42, "LAK": 1.49}, "work_of_separation_J_m2": {"r²SCAN": 2.31, "PBEsol": 2.48, "RPBE": 1.54}, "notes": ["On parting, 9 Cu of the leads moved by over 1 Å (up to 2.1), and the work includes whatever that rebuilding gains."]}}, "bonds_and_charges_in_r²SCAN": {"N": {"its_atoms": {"N": {"atoms": 5}}, "their_neighbours": {"N-N": {"shortest_A": 2.66}, "N-Al": {"shortest_A": 1.84, "within_2.3_A": {"for_each_atom": 4.0, "mean_A": 1.89}}, "N-Cu": {"shortest_A": 3.04}}, "the_leads'_atoms_within_its_range_of_heights": {"Al": {"atoms": 3}}, "the_leads'_atoms_that_it_touches_beyond_that_range": {"Al": {"atoms": 9}}}, "the leads' deeper relaxed planes": {"lower CuAl2": {"Al": {"atoms": 12}, "Cu": {"atoms": 6}}, "upper CuAl2": {"Al": {"atoms": 14}, "Cu": {"atoms": 6}}}}, "notes": ["From the bottom up, the repeat's layers of atoms around the N are 6 Al + 6 Cu (over 1.9 Å) / 5 Al + 4 N / 3 Al + 1 N / 1 Cu / 6 Cu + 3 Al (over 1.1 Å) / 3 Al, with 2.3, 1.3, 0.7, 1.4 and 1.0 Å between their mean heights. The plane there that the fewest bonds between the leads' atoms cross has 29% as many as in the lower crystal, counting a bond as fading from 2.63 to 2.94 Å.", "On parting, 6 Al of the leads moved by over 1 Å (up to 2.1), and the work includes whatever that rebuilding gains."], "structure": {"about": "The relaxed slab. Its first 21 atoms and its next 27 are perfect crystal, which the lower and the upper lead continue.", "cell_A": [[8.3567, 0.0, 0.0], [-4.0468, 7.3115, 0.0], [0.0, 0.0, 39.0]], "atoms_A": [["Al", 5.603, 0.054, 10.744], ["Al", -2.666, 4.929, 10.744], ["Al", 1.469, 2.492, 10.744], ["Al", 2.85, 0.109, 9.392], ["Al", 2.937, 4.983, 9.392], ["Al", -1.285, 2.546, 9.392], ["Al", 4.222, 2.437, 9.392], ["Al", 0.0, 0.0, 9.392], ["Al", 0.088, 4.874, 9.392], ["Al", 1.469, 2.492, 8.041], ["Al", 5.603, 0.054, 8.041], ["Al", -2.666, 4.929, 8.041], ["Cu", 1.425, 0.054, 7.27], ["Cu", 1.513, 4.929, 7.27], ["Cu", 5.647, 2.492, 7.27], ["Cu", -0.555, 6.147, 7.27], ["Cu", 3.58, 3.71, 7.27], ["Cu", -0.642, 1.273, 7.27], ["Al", 3.536, 1.273, 6.5], ["Al", 3.624, 6.147, 6.5], ["Al", -0.599, 3.71, 6.5], ["Cu", -0.336, 3.88, 25.97], ["Cu", 3.798, 1.443, 25.97], ["Cu", 3.886, 6.317, 25.97], ["Cu", -2.403, 5.099, 25.97], ["Cu", 1.731, 2.662, 25.97], ["Cu", 5.866, 0.225, 25.97], ["Al", 1.687, 0.225, 26.741], ["Al", 1.775, 5.099, 26.741], ["Al", 5.909, 2.662, 26.741], ["Al", 4.441, 0.17, 28.092], ["Al", 4.529, 5.045, 28.092], ["Al", 0.306, 2.607, 28.092], ["Al", -0.979, 5.153, 28.092], ["Al", 3.156, 2.716, 28.092], ["Al", 7.29, 0.279, 28.092], ["Al", 1.775, 5.099, 29.443], ["Al", 5.909, 2.662, 29.443], ["Al", 1.687, 0.225, 29.443], ["Cu", 1.731, 2.662, 30.214], ["Cu", 5.866, 0.225, 30.214], ["Cu", -2.403, 5.099, 30.214], ["Cu", -0.336, 3.88, 30.214], ["Cu", 3.798, 1.443, 30.214], ["Cu", 3.886, 6.317, 30.214], ["Al", -0.292, 6.317, 30.984], ["Al", 3.842, 3.88, 30.984], ["Al", -0.38, 1.443, 30.984], ["Al", 5.702, 0.081, 16.349], ["Al", 5.534, 5.023, 16.515], ["Al", 1.461, 2.488, 16.778], ["Cu", 1.542, 4.918, 15.855], ["Cu", 5.659, 2.539, 15.794], ["Cu", 1.415, 0.104, 15.772], ["Cu", 3.547, 3.668, 15.548], ["Cu", -0.589, 1.376, 15.506], ["Cu", -0.57, 6.154, 16.032], ["Al", 3.643, 6.17, 14.884], ["Al", -0.622, 3.82, 15.021], ["Al", 3.549, 1.229, 14.994], ["Al", 0.832, 6.16, 13.689], ["Al", 5.055, 3.797, 13.587], ["Al", 0.856, 1.316, 13.553], ["Al", 6.222, 1.206, 13.594], ["Al", -1.926, 6.134, 13.669], ["Al", 2.113, 3.701, 13.582], ["Al", 3.538, 1.266, 12.242], ["Al", 3.62, 6.139, 12.229], ["Al", -0.592, 3.721, 12.262], ["Cu", -0.551, 6.151, 11.511], ["Cu", 3.581, 3.711, 11.494], ["Cu", -0.645, 1.27, 11.505], ["Cu", 1.509, 4.943, 11.498], ["Cu", 5.651, 2.495, 11.507], ["Cu", 1.428, 0.036, 11.491], ["Al", -2.976, 5.725, 19.537], ["Al", 7.041, 1.892, 17.96], ["Al", 2.846, 5.518, 17.969], ["Al", 5.429, 0.364, 19.463], ["Al", 2.727, 0.171, 18.08], ["Al", 1.539, 2.608, 19.481], ["Al", 1.676, 0.313, 21.223], ["Al", 1.775, 5.102, 20.784], ["Al", 5.893, 2.704, 20.985], ["Cu", -2.381, 5.1, 21.769], ["Cu", 1.746, 2.711, 21.803], ["Cu", 5.846, 0.165, 21.841], ["Cu", 3.872, 6.331, 21.597], ["Cu", -0.317, 3.943, 21.675], ["Cu", 3.808, 1.411, 21.797], ["Al", -0.459, 1.507, 22.434], ["Al", -0.281, 6.291, 22.674], ["Al", 3.854, 3.904, 22.411], ["Al", 2.343, 1.388, 23.887], ["Al", 2.492, 6.235, 23.867], ["Al", -1.743, 3.858, 23.859], ["Al", -3.081, 6.355, 23.845], ["Al", 1.08, 3.932, 23.868], ["Al", 5.232, 1.486, 23.88], ["Al", -0.296, 6.313, 25.324], ["Al", 3.839, 3.89, 25.164], ["Al", -0.38, 1.443, 25.17], ["Cu", -0.513, 6.219, 20.139], ["Al", 0.198, 4.804, 18.137], ["Al", 4.41, 2.929, 18.05], ["N", 5.66, 2.226, 19.204], ["N", 4.556, 4.813, 18.176], ["N", 2.769, 2.071, 18.19], ["N", 0.187, 2.912, 18.241], ["N", 6.607, 0.03, 18.045]]}, "run_times": ["r²SCAN relaxation of a bulk crystal, in our DFT code (6 atoms): 16 s on 16 vCPUs (AMD EPYC).", "r²SCAN relaxation of the bulk crystals on their common plane lattice, in our DFT code (6 atoms): 40 s on 16 vCPUs (AMD EPYC).", "search for the stack's forms with the learned potentials PET-MAD-XS and PET-MAD, 7 runs (110 to 113 atoms): 1,215 to 5,996 s each on 16 vCPUs (AMD EPYC, Intel Xeon).", "r²SCAN relaxation of the stack, in our DFT code, 13 runs (107 to 116 atoms): 12 to 23 s each on one H200.", "r²SCAN single point of a strained bulk crystal, in our DFT code (6 atoms): 45 s on 16 vCPUs (AMD EPYC).", "r²SCAN single point, in our DFT code, 5 runs (49 to 113 atoms): 28 to 41 s each on one H200.", "search for the weakest cut with the learned potentials PET-MAD-XS and PET-MAD, 2 runs (110 atoms): 332 to 400 s each on 16 vCPUs (AMD EPYC, Intel Xeon).", "r²SCAN relaxation of one of the parted halves, in our DFT code, 8 runs (48 to 62 atoms): 7 to 15 s each on one H200.", "PBEsol relaxation of a bulk crystal, in our DFT code (6 atoms): 12 s on 16 vCPUs (AMD EPYC).", "PBEsol single point, in our DFT code, 3 runs (49 to 110 atoms): 15 to 22 s each on one H200.", "RPBE relaxation of a bulk crystal, in our DFT code (6 atoms): 21 s on 16 vCPUs (AMD EPYC).", "RPBE single point, in our DFT code, 3 runs (49 to 110 atoms): 12 to 22 s each on one H200.", "r²SCAN transmission in our DFT code, 3 runs (197 to 200 atoms): 59 to 77 s each on one H200.", "PBEsol transmission in our DFT code (197 atoms): 55 s on one H200.", "LAK transmission in our DFT code (197 atoms): 73 s on one H200."]}